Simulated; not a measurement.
{"subject": "Diffusion of F along the Σ9 (221)[1-10] symmetric tilt boundary of Cu (fcc)", "series": ["Solutes and the host's own atoms diffusing along the Σ9 (221)[1-10] symmetric tilt boundary of Cu (fcc), in which the moving element changes", "Diffusion of F along grain boundaries of Cu (fcc), in which the boundary changes", "Diffusion of F along the Σ9 (221)[1-10] symmetric tilt boundary of metals, in which the host changes"], "method": "Plane-wave PAW r²SCAN, at a cutoff of 570 eV, with no spin–orbit coupling, zero-point energy, tunnelling or entropy. The periodic cell has 160 sites and one defect, 9.1 Å from its images. Its size is fixed, as are the atoms at its second boundary, 12.2 Å away. The perfect crystal's cell has 108 sites, and meshes that are about as dense. A learned potential proposed the defect's forms and the hops between them, some of several atoms at once, within about 4.5 Å of the boundary. An optimiser of ours then relaxed on r²SCAN's forces the forms that might be lowest, and the forms and saddles of the lowest routes, aiming at 0.03 eV/Å, on 5 k-points and with a Gaussian smearing of 0.25 eV. Those runs had no spin. It passed by those of the host's hops that the potential, corrected by the case's DFT results, put about 0.3 eV or more under their route's top. Hops in which atoms pass from site to site in a ring round the cell were left out. Each relaxed hop was traced from end to end, in steps that move no atom by more than about 1 Å, so a short one may have no points but its ends and its top. No frequencies were calculated. Each energy is a single point on 31 k-points, with a search for lower electronic states, extrapolated from a smearing of 0.15 eV. There the program solves a few k-points and interpolates to the rest, and the search's trials take a coarser mesh. The other methods are such single points on r²SCAN's deciding structures, on 31 k-points, scaled to their own volume of Cu: PBEsol (510 eV, lengths × 0.9964) and RPBE (510 eV, lengths × 1.0269). Lengths, charges and moments are r²SCAN's. A route is a chain of hops that carries F on without end, at least partly along the named direction, and its migration barrier is its highest point over that defect's lowest form. A guest and its vacancy or extra atom travel together, within about half the cell's width, so routes on which they part are left out. Each activation energy counts from the lowest state in its own cell, so where the boundary binds the mover it can have a higher one than the crystal and still carry more. An activation energy adds the cost of forming that defect from the lowest state of F in the same cell, with the host's atoms taken from or given to the perfect crystal.", "known_errors": "In random cases without a gap, a second search, twice as hard and on another potential, changed the easiest direction's value by 0.03 eV on average (2% of the mean value), and by over 0.1 eV in 4 of 32, and the other direction's by 0.02 eV on average (1% of the mean value), and by over 0.1 eV in 3 of 32. In tests, mostly of metals' grain boundaries, a new search in a cell of about twice the area changed the easiest direction's value by 0.15 eV on average (8% of the mean value), and by over 0.1 eV in 7 of 12, and the other direction's by 0.13 eV on average (6% of the mean value), and by over 0.1 eV in 3 of 11. One ordered boundary or interface at 0 K isn't a real one, which is more disordered and has many routes.", "lab_check": "This sort missed its lab check, of activation energies in metals. Differences between guests in one metal were off by 0.41 eV, or 148% of their measured size. Differences between metals' self-diffusion were off by 0.50 eV, or 54% of their measured size. Most guests' measurements are of the triple product, which includes segregation, and were compared with the route's top over the guest in the perfect crystal. The median of three of our higher-energy boundaries stood for a polycrystal. Each was taken in its easiest direction, though a real polycrystal needs the harder ones too.", "clean_boundary": {"method": "r²SCAN", "crystal": "fcc", "sigma": 9, "disorientation_deg": 38.94, "energy_J_m2": 0.876, "excess_volume_A": 0.25, "work_of_separation_J_m2": 2.66, "roomiest_hole_radius_A": 1.96, "roomiest_hole_radius_in_the_bulk_A": 1.79, "repeat_in_coincidence_cells": 1, "found_by": "A search of 1,177 trials on interatomic potentials, ranked by the learned PET-MAD, varied the grains' slide, the boundary's number of atoms and its repeat, at the crystal's composition. r²SCAN relaxed the lowest candidates, and this is the lowest of those that ended soundly, or the simplest that ties with it."}, "in_the_perfect_crystal": [{"defect": "F on a site", "searched": {"PET-MAD": {"starts": 5, "forms": 1}, "r²SCAN": {"forms": 1}}, "forms": [{"form": "A", "F": {"neighbours_A": {"Cu": [2.23, 2.36, 2.4, 2.41, 2.45, 2.55, 2.61, 2.7, 2.73, 2.75, 2.78, 2.89]}, "next_atom_beyond_those_A": 3.32, "Voronoi_volume_A3": 11.7, "from_the_nearest_Cu_site_A": 0.36, "Bader_charge_e": -0.75}, "over_the_lowest_form_eV": {"r²SCAN": 0.0}}], "lowest_form_over_the_lowest_state_of_F_here_eV": {"r²SCAN": 0.0, "PBEsol": 0.0, "RPBE": 0.0}}, {"defect": "F in place of Cu, with one Cu vacancy", "searched": {"PET-MAD": {"starts": 20, "forms": 7, "paths": 67}, "r²SCAN": {"forms": 2, "paths": 1, "further_tops_looked_at": 2}}, "forms": [{"form": "A", "F": {"neighbours_A": {"Cu": [2.17, 2.17, 2.18, 2.18]}, "next_atom_beyond_those_A": 2.86, "Voronoi_volume_A3": 13.8, "from_the_nearest_Cu_site_A": 1.26, "Bader_charge_e": -0.76}, "emptiest_Cu_site_before_it_was_emptied": {"neighbours_A": {"Cu": [2.53, 2.53, 2.53, 2.53, 2.53, 2.53, 2.53, 2.53, 2.53, 2.53, 2.53, 2.53]}, "next_atom_beyond_those_A": 3.58, "Voronoi_volume_A3": 11.4}, "nearest_atom_to_that_site_now_A": 1.27, "F_to_that_A": 1.27, "over_the_lowest_form_eV": {"r²SCAN": 0.0}}, {"form": "B", "F": {"neighbours_A": {"Cu": [2.22, 2.24, 2.35, 2.46, 2.48, 2.57, 2.65, 2.69, 2.7]}, "next_atom_beyond_those_A": 2.8, "Voronoi_volume_A3": 11.7, "from_the_nearest_Cu_site_A": 0.42, "Bader_charge_e": -0.76}, "emptiest_Cu_site_before_it_was_emptied": {"neighbours_A": {"Cu": [2.53, 2.53, 2.53, 2.53, 2.53, 2.53, 2.53, 2.53, 2.53, 2.53, 2.53, 2.53]}, "next_atom_beyond_those_A": 3.58, "Voronoi_volume_A3": 11.4}, "nearest_atom_to_that_site_now_A": 2.46, "F_to_that_A": 4.62, "over_the_lowest_form_eV": {"r²SCAN": 0.69}}], "lowest_form_over_the_lowest_state_of_F_here_eV": {"r²SCAN": 0.45, "PBEsol": 0.59, "RPBE": 0.4}, "main_hops": [{"hop": 1, "between_forms": ["A", "B"], "atoms_that_move_A": [["Cu", 2.44], ["F", 1.36]], "F_at_the_top": {"neighbours_A": {"Cu": [2.08, 2.16, 2.25, 2.45, 2.47, 2.63]}, "next_atom_beyond_those_A": 2.83, "Voronoi_volume_A3": 12.4, "Bader_charge_e": -0.76}, "top_over_its_two_ends_eV": {"r²SCAN": [1.04, 0.35]}, "top_over_the_lowest_form_eV": {"r²SCAN": 1.04}}], "lowest_route_in_any_direction": {"hops_in_a_repeat": 6, "repeat_A": 2.53, "highest_hop": 1, "migration_barrier_eV": {"r²SCAN": 1.04, "PBEsol": 1.06, "RPBE": 0.91}}}, {"defect": "F as an interstitial", "searched": {"PET-MAD": {"starts": 23, "forms": 2, "paths": 8}, "r²SCAN": {"forms": 2, "paths": 1}}, "forms": [{"form": "A", "F": {"neighbours_A": {"Cu": [2.05, 2.06, 2.06, 2.06, 2.06, 2.06]}, "next_atom_beyond_those_A": 3.12, "Voronoi_volume_A3": 8.6, "Bader_charge_e": -0.8}, "over_the_lowest_form_eV": {"r²SCAN": 0.0}}, {"form": "B", "F": {"neighbours_A": {"Cu": [1.92, 1.92, 1.93, 1.93]}, "next_atom_beyond_those_A": 2.99, "Voronoi_volume_A3": 9.8, "Bader_charge_e": -0.76}, "over_the_lowest_form_eV": {"r²SCAN": 0.01}}], "lowest_form_over_the_lowest_state_of_F_here_eV": {"r²SCAN": 0.9, "PBEsol": 1.0, "RPBE": 0.87}, "main_hops": [{"hop": 1, "between_forms": ["B", "A"], "atoms_that_move_A": [["F", 1.56]], "F_at_the_top": {"neighbours_A": {"Cu": [1.91, 1.92, 1.92]}, "next_atom_beyond_those_A": 2.33, "Voronoi_volume_A3": 9.3, "Bader_charge_e": -0.78}, "top_over_its_two_ends_eV": {"r²SCAN": [0.2, 0.21]}, "top_over_the_lowest_form_eV": {"r²SCAN": 0.21}}], "lowest_route_in_any_direction": {"hops_in_a_repeat": 2, "repeat_A": 2.53, "highest_hop": 1, "migration_barrier_eV": {"r²SCAN": 0.21, "PBEsol": 0.21, "RPBE": 0.16}}}], "at_the_boundary": [{"defect": "F on a site", "searched": {"PET-MAD": {"starts": 23, "forms": 7}, "r²SCAN": {"forms": 3}}, "forms": [{"form": "A", "F": {"height_A": 0.44, "neighbours_A": {"Cu": [2.04, 2.18, 2.18]}, "next_atom_beyond_those_A": 2.57, "Voronoi_volume_A3": 12.6, "from_the_nearest_Cu_site_A": 0.64, "Bader_charge_e": -0.76}, "over_the_lowest_form_eV": {"r²SCAN": 0.0}}, {"form": "B", "F": {"height_A": 0.09, "neighbours_A": {"Cu": [2.17, 2.17, 2.18, 2.19]}, "next_atom_beyond_those_A": 2.5, "Voronoi_volume_A3": 11.8, "from_the_nearest_Cu_site_A": 0.78, "Bader_charge_e": -0.77}, "over_the_lowest_form_eV": {"r²SCAN": 0.07}}], "lowest_form_over_the_lowest_state_of_F_here_eV": {"r²SCAN": 0.0, "PBEsol": 0.0, "RPBE": 0.0}}, {"defect": "F in place of Cu, with one Cu vacancy", "searched": {"PET-MAD": {"starts": 178, "forms": 122, "paths": 122}, "r²SCAN": {"forms": 4, "paths": 3, "further_tops_looked_at": 3}}, "forms": [{"form": "A", "F": {"height_A": 0.3, "neighbours_A": {"Cu": [2.13, 2.13, 2.19, 2.26]}, "next_atom_beyond_those_A": 2.73, "Voronoi_volume_A3": 13.2, "from_the_nearest_Cu_site_A": 1.0, "Bader_charge_e": -0.77}, "emptiest_Cu_site_before_it_was_emptied": {"height_A": 0.54, "neighbours_A": {"Cu": [2.36, 2.45, 2.46, 2.46, 2.47, 2.47, 2.49, 2.49, 2.53, 2.53]}, "next_atom_beyond_those_A": 3.46, "Voronoi_volume_A3": 11.7}, "nearest_atom_to_that_site_now_A": 1.7, "F_to_that_A": 1.77, "host_atoms_well_off_their_sites": 1, "over_the_lowest_form_eV": {"r²SCAN": 0.0}}, {"form": "B", "F": {"height_A": 0.34, "neighbours_A": {"Cu": [2.11, 2.13, 2.23, 2.25, 2.3]}, "next_atom_beyond_those_A": 2.96, "Voronoi_volume_A3": 12.8, "from_the_nearest_Cu_site_A": 1.29, "Bader_charge_e": -0.78}, "emptiest_Cu_site_before_it_was_emptied": {"height_A": 0.54, "neighbours_A": {"Cu": [2.36, 2.45, 2.46, 2.46, 2.47, 2.47, 2.49, 2.49, 2.53, 2.53]}, "next_atom_beyond_those_A": 3.46, "Voronoi_volume_A3": 11.7}, "nearest_atom_to_that_site_now_A": 1.34, "F_to_that_A": 1.34, "over_the_lowest_form_eV": {"r²SCAN": 0.0}}, {"form": "C", "F": {"height_A": 0.76, "neighbours_A": {"Cu": [2.07, 2.16, 2.16, 2.25, 2.52]}, "next_atom_beyond_those_A": 2.98, "Voronoi_volume_A3": 13.3, "from_the_nearest_Cu_site_A": 1.31, "Bader_charge_e": -0.76}, "emptiest_Cu_site_before_it_was_emptied": {"height_A": 1.05, "neighbours_A": {"Cu": [2.36, 2.46, 2.46, 2.5, 2.53, 2.53, 2.53, 2.53, 2.56, 2.56]}, "next_atom_beyond_those_A": 3.07, "Voronoi_volume_A3": 12.4}, "nearest_atom_to_that_site_now_A": 1.34, "F_to_that_A": 1.34, "over_the_lowest_form_eV": {"r²SCAN": 0.02}}, {"form": "D", "F": {"height_A": 2.03, "neighbours_A": {"Cu": [2.09, 2.14, 2.15, 2.26, 2.42]}, "next_atom_beyond_those_A": 2.99, "Voronoi_volume_A3": 12.8, "from_the_nearest_Cu_site_A": 1.28, "Bader_charge_e": -0.77}, "emptiest_Cu_site_before_it_was_emptied": {"height_A": 1.05, "neighbours_A": {"Cu": [2.36, 2.46, 2.46, 2.5, 2.53, 2.53, 2.53, 2.53, 2.56, 2.56]}, "next_atom_beyond_those_A": 3.07, "Voronoi_volume_A3": 12.4}, "nearest_atom_to_that_site_now_A": 1.46, "F_to_that_A": 4.34, "host_atoms_well_off_their_sites": 8, "over_the_lowest_form_eV": {"r²SCAN": 0.1}}], "lowest_form_over_the_lowest_state_of_F_here_eV": {"r²SCAN": 0.25, "PBEsol": 0.29, "RPBE": 0.19}, "main_hops": [{"hop": 1, "between_forms": ["B", "C"], "atoms_that_move_A": [["Cu", 1.86], ["Cu", 1.85], ["F", 1.62]], "F_at_the_top": {"height_A": 0.57, "neighbours_A": {"Cu": [1.96, 1.97, 1.97]}, "next_atom_beyond_those_A": 2.56, "Voronoi_volume_A3": 12.3, "Bader_charge_e": -0.78}, "top_over_its_two_ends_eV": {"r²SCAN": [0.43, 0.41]}, "top_over_the_lowest_form_eV": {"r²SCAN": 0.44}}, {"hop": 2, "between_forms": ["B", "A"], "atoms_that_move_A": [["Cu", 2.14], ["F", 1.89]], "F_at_the_top": {"height_A": 0.55, "neighbours_A": {"Cu": [2.02, 2.08, 2.31, 2.31]}, "next_atom_beyond_those_A": 2.64, "Voronoi_volume_A3": 12.3, "Bader_charge_e": -0.77}, "top_over_its_two_ends_eV": {"r²SCAN": [0.45, 0.45]}, "top_over_the_lowest_form_eV": {"r²SCAN": 0.45}}], "lowest_route_along_[1-10]": {"hops_in_a_repeat": 4, "repeat_A": {"[1-10]": 2.53, "[11-4]": 0.0}, "highest_hop": 2, "migration_barrier_eV": {"r²SCAN": 0.45, "PBEsol": 0.44, "RPBE": 0.38}}, "lowest_route_along_[11-4]": {"hops_in_a_repeat": 6, "repeat_A": {"[1-10]": 2.53, "[11-4]": 7.59}, "highest_hop": 2, "migration_barrier_eV": {"r²SCAN": 0.45, "PBEsol": 0.5, "RPBE": 0.38}}}, {"defect": "F as an interstitial", "searched": {"PET-MAD": {"starts": 74, "forms": 13, "paths": 58}, "r²SCAN": {"forms": 4, "paths": 3, "further_tops_looked_at": 4}}, "forms": [{"form": "A", "F": {"height_A": 0.5, "neighbours_A": {"Cu": [2.06, 2.18, 2.21, 2.22, 2.27, 2.32, 2.42, 2.46]}, "next_atom_beyond_those_A": 3.12, "Voronoi_volume_A3": 9.9, "Bader_charge_e": -0.78}, "over_the_lowest_form_eV": {"r²SCAN": 0.0}}, {"form": "B", "F": {"height_A": 0.68, "neighbours_A": {"Cu": [2.0, 2.03, 2.08, 2.19, 2.2]}, "next_atom_beyond_those_A": 2.65, "Voronoi_volume_A3": 10.4, "Bader_charge_e": -0.77}, "over_the_lowest_form_eV": {"r²SCAN": 0.05}}, {"form": "C", "F": {"height_A": 1.48, "neighbours_A": {"Cu": [2.03, 2.13, 2.19, 2.2, 2.31, 2.53]}, "next_atom_beyond_those_A": 2.68, "Voronoi_volume_A3": 10.5, "Bader_charge_e": -0.77}, "host_atoms_well_off_their_sites": 1, "over_the_lowest_form_eV": {"r²SCAN": 0.39}}], "lowest_form_over_the_lowest_state_of_F_here_eV": {"r²SCAN": 0.09, "PBEsol": 0.08, "RPBE": 0.13}, "main_hops": [{"hop": 1, "between_forms": ["A", "B"], "atoms_that_move_A": [["F", 1.34]], "F_at_the_top": {"height_A": 0.68, "neighbours_A": {"Cu": [2.0, 2.03, 2.08, 2.19, 2.2]}, "next_atom_beyond_those_A": 2.65, "Voronoi_volume_A3": 10.4, "Bader_charge_e": -0.77}, "top": "Its higher end, as no barrier was found between the two.", "top_over_its_two_ends_eV": {"r²SCAN": [0.05, 0.0]}, "top_over_the_lowest_form_eV": {"r²SCAN": 0.05}}, {"hop": 2, "between_forms": ["A", "C"], "atoms_that_move_A": [["F", 2.18], ["Cu", 1.49]], "F_at_the_top": {"height_A": 0.32, "neighbours_A": {"Cu": [1.95, 1.98, 2.18, 2.24]}, "next_atom_beyond_those_A": 2.56, "Voronoi_volume_A3": 11.1, "Bader_charge_e": -0.77}, "top_over_its_two_ends_eV": {"r²SCAN": [0.7, 0.31]}, "top_over_the_lowest_form_eV": {"r²SCAN": 0.7}}, {"hop": 3, "between_forms": ["A", "C"], "atoms_that_move_A": [["F", 3.58], ["Cu", 1.43]], "F_at_the_top": {"height_A": 0.95, "neighbours_A": {"Cu": [1.96, 2.01, 2.03, 2.09]}, "next_atom_beyond_those_A": 2.59, "Voronoi_volume_A3": 11.1, "Bader_charge_e": -0.77}, "top_over_its_two_ends_eV": {"r²SCAN": [1.19, 0.81]}, "top_over_the_lowest_form_eV": {"r²SCAN": 1.19}}], "lowest_route_along_[1-10]": {"hops_in_a_repeat": 2, "repeat_A": {"[1-10]": 2.53, "[11-4]": 0.0}, "highest_hop": 1, "migration_barrier_eV": {"r²SCAN": 0.05, "PBEsol": 0.07, "RPBE": 0.05}}, "lowest_route_along_[11-4]": {"hops_in_a_repeat": 4, "repeat_A": {"[1-10]": 0.0, "[11-4]": 7.59}, "highest_hop": 3, "migration_barrier_eV": {"r²SCAN": 1.19, "PBEsol": 1.29, "RPBE": 1.04}}}], "result": {"in the perfect crystal": {"carried_in_r²SCAN_by": "F as an interstitial", "activation_energy_eV": {"r²SCAN": 1.11, "PBEsol": 1.21, "RPBE": 1.04}}, "along [1-10]": {"carried_in_r²SCAN_by": "F as an interstitial", "activation_energy_eV": {"r²SCAN": 0.14, "PBEsol": 0.15, "RPBE": 0.18}}, "along [11-4]": {"carried_in_r²SCAN_by": "F in place of Cu, with one Cu vacancy", "activation_energy_eV": {"r²SCAN": 0.7, "PBEsol": 0.79, "RPBE": 0.57}}, "segregation_energy_eV_negative_if_bound": {"r²SCAN": -0.74, "PBEsol": -0.71, "RPBE": -0.62}, "easiest_top_over_the_lowest_state_in_the_perfect_crystal_eV": {"r²SCAN": -0.59, "PBEsol": -0.55, "RPBE": -0.44}, "easiest_direction_less_the_perfect_crystal_eV": {"r²SCAN": -0.96, "PBEsol": -1.06, "RPBE": -0.86}, "agreement": "The methods agree on the sign. In r²SCAN, PBEsol and RPBE the activation energy is lower along the boundary. They span 0.20 eV, or 19% of the largest.", "with_the_segregation_energy_counted": {"about": "That difference plus the segregation energy is the change in the activation energy of the flux of F, while it's dilute and in equilibrium with the perfect crystal. A strongly bound one soon fills its sites, and then gains less.", "easiest_direction_less_the_perfect_crystal_eV": {"r²SCAN": -1.7, "PBEsol": -1.76, "RPBE": -1.47}, "agreement": "The methods agree on the sign. In r²SCAN, PBEsol and RPBE that flux has a lower activation energy along the boundary. They span 0.29 eV, or 16% of the largest."}, "log10_rates": {"about": "The common logarithm of (kT/h) exp(−E/kT), per second, with that activation energy as E. The prefactor is assumed, and entropies and correlation are left out, so it may be off by a few powers of ten.", "at_100_C": {"easiest direction": {"r²SCAN": 11.0, "PBEsol": 10.9, "RPBE": 10.5, "spread": 0.5}, "perfect crystal": {"r²SCAN": -2.1, "PBEsol": -3.5, "RPBE": -1.2, "spread": 2.3}}, "at_400_C": {"easiest direction": {"r²SCAN": 12.1, "PBEsol": 12.0, "RPBE": 11.8, "spread": 0.3}, "perfect crystal": {"r²SCAN": 4.8, "PBEsol": 4.1, "RPBE": 5.4, "spread": 1.3}}}}, "structures": {"of": "F as an interstitial, at the boundary, relaxed in r²SCAN", "cell_A": [[5.0567, 7.5851, 0.0], [-5.0567, 7.5851, 0.0], [0.0, 0.0, 24.3459]], "boundary_at_z_A": 12.17, "symbols": "Cu Cu Cu Cu Cu Cu Cu Cu Cu Cu Cu Cu Cu Cu Cu Cu Cu Cu Cu Cu Cu Cu Cu Cu Cu Cu Cu Cu Cu Cu Cu Cu Cu Cu Cu Cu Cu Cu Cu Cu Cu Cu Cu Cu Cu Cu Cu Cu Cu Cu Cu Cu Cu Cu Cu Cu Cu Cu Cu Cu Cu Cu Cu Cu Cu Cu Cu Cu Cu Cu Cu Cu Cu Cu Cu Cu Cu Cu Cu Cu Cu Cu Cu Cu Cu Cu Cu Cu Cu Cu Cu Cu Cu Cu Cu Cu Cu Cu Cu Cu Cu Cu Cu Cu Cu Cu Cu Cu Cu Cu Cu Cu Cu Cu Cu Cu Cu Cu Cu Cu Cu Cu Cu Cu Cu Cu Cu Cu Cu Cu Cu Cu Cu Cu Cu Cu Cu Cu Cu Cu Cu Cu Cu Cu Cu Cu Cu Cu Cu Cu Cu Cu Cu Cu Cu Cu Cu Cu Cu Cu F", "lowest_form_A": [[-2.53, 8.45, 0.55], [-1.26, 10.5, 1.05], [-2.53, 12.67, 1.56], [-1.26, 8.88, 22.79], [-2.53, 14.29, 23.3], [-1.26, 12.24, 23.8], [0.0, 0.87, 0.55], [1.26, 2.92, 1.05], [0.0, 5.09, 1.56], [1.26, 1.3, 22.79], [0.0, 6.71, 23.3], [1.26, 4.66, 23.8], [0.0, 8.45, 0.55], [1.26, 10.5, 1.05], [0.0, 12.67, 1.56], [1.26, 8.88, 22.79], [0.0, 14.29, 23.3], [1.26, 12.24, 23.8], [2.53, 8.45, 0.55], [3.79, 10.5, 1.05], [2.53, 12.67, 1.56], [3.79, 8.88, 22.79], [2.53, 14.29, 23.3], [3.79, 12.24, 23.8], [-1.26, 14.72, 2.21], [-2.53, 9.26, 2.85], [-1.26, 11.39, 3.38], [-2.52, 13.48, 3.97], [-1.26, 7.99, 4.6], [-2.53, 10.12, 5.18], [-1.26, 12.22, 5.76], [-2.52, 14.31, 6.37], [-1.26, 8.84, 6.95], [-2.53, 10.96, 7.53], [-1.25, 13.05, 8.17], [-2.5, 15.16, 8.74], [-1.26, 9.7, 9.3], [-2.51, 11.8, 9.93], [-1.25, 13.86, 10.62], [-2.51, 8.44, 11.11], [-1.25, 10.51, 11.63], [-2.53, 14.29, 12.72], [-1.24, 12.24, 13.23], [-2.51, 10.06, 13.76], [-1.27, 8.02, 14.44], [-2.51, 13.49, 15.07], [-1.26, 11.34, 15.57], [-2.52, 9.25, 16.19], [-1.26, 14.75, 16.82], [-2.52, 12.62, 17.39], [-1.26, 10.52, 17.97], [-2.53, 8.43, 18.6], [-1.26, 13.9, 19.17], [-2.53, 11.78, 19.74], [-1.26, 9.69, 20.37], [-2.53, 7.6, 20.97], [-1.26, 13.05, 21.49], [-2.53, 10.93, 22.14], [1.27, 7.14, 2.2], [0.0, 1.67, 2.85], [1.27, 3.81, 3.37], [0.0, 5.9, 3.97], [1.27, 0.4, 4.6], [0.0, 2.53, 5.16], [1.27, 4.64, 5.74], [0.01, 6.73, 6.36], [1.27, 1.24, 6.96], [0.01, 3.36, 7.49], [1.28, 5.48, 8.14], [0.01, 7.58, 8.73], [1.28, 2.09, 9.3], [0.02, 4.14, 9.76], [1.33, 6.38, 10.51], [0.02, 0.86, 11.1], [1.32, 2.85, 11.65], [0.01, 6.83, 12.78], [1.34, 4.62, 13.37], [0.01, 2.46, 13.77], [1.27, 0.42, 14.42], [0.0, 5.9, 15.07], [1.26, 3.75, 15.62], [0.0, 1.66, 16.2], [1.27, 7.17, 16.83], [0.0, 5.04, 17.4], [1.27, 2.93, 17.98], [0.0, 0.84, 18.6], [1.27, 6.32, 19.18], [0.0, 4.2, 19.75], [1.26, 2.1, 20.38], [0.0, 0.01, 20.97], [1.26, 5.46, 21.5], [0.0, 3.35, 22.14], [1.26, 14.72, 2.21], [0.0, 9.26, 2.85], [1.27, 11.39, 3.38], [0.0, 13.48, 3.98], [1.27, 7.99, 4.6], [0.0, 10.12, 5.18], [1.27, 12.22, 5.76], [0.01, 14.3, 6.38], [1.27, 8.84, 6.95], [0.01, 10.96, 7.54], [1.27, 13.05, 8.17], [0.01, 15.13, 8.77], [1.27, 9.7, 9.3], [0.01, 11.81, 9.94], [1.27, 13.85, 10.62], [0.02, 8.47, 11.09], [1.28, 10.51, 11.63], [0.01, 14.3, 12.72], [1.26, 12.25, 13.24], [0.01, 10.06, 13.74], [1.28, 8.02, 14.44], [0.0, 13.48, 15.05], [1.27, 11.34, 15.57], [0.01, 9.26, 16.19], [1.27, 14.75, 16.82], [0.0, 12.62, 17.38], [1.27, 10.52, 17.97], [0.0, 8.43, 18.59], [1.27, 13.9, 19.17], [0.0, 11.78, 19.74], [1.27, 9.69, 20.37], [0.0, 7.6, 20.97], [1.26, 13.05, 21.49], [0.0, 10.93, 22.14], [3.79, 14.73, 2.21], [2.53, 9.26, 2.85], [3.8, 11.39, 3.37], [2.53, 13.48, 3.97], [3.8, 7.99, 4.6], [2.54, 10.12, 5.17], [3.8, 12.22, 5.74], [2.53, 14.31, 6.37], [3.8, 8.83, 6.96], [2.54, 10.96, 7.53], [3.8, 13.06, 8.13], [2.52, 15.15, 8.74], [3.79, 9.67, 9.3], [2.54, 11.8, 9.92], [3.75, 13.97, 10.5], [2.54, 8.44, 11.11], [3.77, 10.43, 11.65], [2.54, 14.29, 12.73], [3.73, 12.2, 13.39], [2.53, 10.05, 13.76], [3.8, 8.01, 14.42], [2.52, 13.49, 15.07], [3.8, 11.33, 15.63], [2.54, 9.25, 16.2], [3.8, 14.75, 16.83], [2.53, 12.62, 17.39], [3.8, 10.51, 17.98], [2.53, 8.43, 18.6], [3.8, 13.91, 19.18], [2.53, 11.78, 19.74], [3.79, 9.69, 20.38], [2.53, 7.6, 20.97], [3.79, 13.05, 21.5], [2.53, 10.93, 22.14], [-0.03, 4.91, 11.67]], "top_of_the_easiest_route_A": [[-2.53, 8.45, 0.55], [-1.26, 10.5, 1.05], [-2.53, 12.67, 1.56], [-1.26, 8.88, 22.79], [-2.53, 14.29, 23.3], [-1.26, 12.24, 23.8], [0.0, 0.87, 0.55], [1.26, 2.92, 1.05], [0.0, 5.09, 1.56], [1.26, 1.3, 22.79], [0.0, 6.71, 23.3], [1.26, 4.66, 23.8], [0.0, 8.45, 0.55], [1.26, 10.5, 1.05], [0.0, 12.67, 1.56], [1.26, 8.88, 22.79], [0.0, 14.29, 23.3], [1.26, 12.24, 23.8], [2.53, 8.45, 0.55], [3.79, 10.5, 1.05], [2.53, 12.67, 1.56], [3.79, 8.88, 22.79], [2.53, 14.29, 23.3], [3.79, 12.24, 23.8], [-1.26, 14.72, 2.2], [-2.53, 9.26, 2.85], [-1.26, 11.39, 3.37], [-2.52, 13.48, 3.97], [-1.26, 7.99, 4.6], [-2.53, 10.12, 5.17], [-1.26, 12.22, 5.75], [-2.52, 14.32, 6.36], [-1.27, 8.84, 6.95], [-2.53, 10.95, 7.52], [-1.25, 13.06, 8.15], [-2.49, 15.18, 8.72], [-1.26, 9.68, 9.3], [-2.47, 11.76, 9.83], [-1.24, 13.88, 10.58], [-2.49, 8.4, 11.08], [-1.25, 10.48, 11.64], [-2.5, 14.32, 12.74], [-1.24, 12.23, 13.27], [-2.5, 10.05, 13.8], [-1.26, 8.0, 14.42], [-2.51, 13.5, 15.08], [-1.26, 11.35, 15.59], [-2.52, 9.24, 16.2], [-1.26, 14.75, 16.83], [-2.52, 12.63, 17.41], [-1.26, 10.51, 17.97], [-2.53, 8.42, 18.6], [-1.26, 13.9, 19.18], [-2.52, 11.78, 19.75], [-1.26, 9.69, 20.37], [-2.53, 7.6, 20.97], [-1.26, 13.05, 21.5], [-2.53, 10.93, 22.14], [1.26, 7.14, 2.21], [0.0, 1.67, 2.85], [1.27, 3.81, 3.37], [0.0, 5.9, 3.97], [1.27, 0.4, 4.6], [0.01, 2.53, 5.17], [1.27, 4.64, 5.74], [0.0, 6.73, 6.36], [1.27, 1.25, 6.95], [0.01, 3.37, 7.52], [1.27, 5.48, 8.13], [-0.02, 7.59, 8.72], [1.27, 2.09, 9.3], [-0.04, 4.18, 9.84], [1.28, 6.5, 10.45], [-0.0, 0.82, 11.08], [1.28, 2.7, 11.71], [-0.01, 6.73, 12.74], [1.27, 4.6, 13.49], [-0.01, 2.47, 13.8], [1.27, 0.42, 14.4], [-0.01, 5.91, 15.08], [1.27, 3.74, 15.68], [0.01, 1.65, 16.2], [1.27, 7.17, 16.82], [0.0, 5.04, 17.41], [1.27, 2.92, 18.0], [0.0, 0.84, 18.6], [1.27, 6.32, 19.18], [0.0, 4.19, 19.75], [1.26, 2.1, 20.38], [0.0, 0.01, 20.97], [1.26, 5.46, 21.5], [0.0, 3.35, 22.14], [1.27, 14.72, 2.21], [0.0, 9.26, 2.85], [1.27, 11.39, 3.38], [0.0, 13.48, 3.98], [1.27, 7.99, 4.6], [0.0, 10.12, 5.17], [1.27, 12.22, 5.76], [0.01, 14.31, 6.38], [1.27, 8.84, 6.95], [0.0, 10.96, 7.54], [1.27, 13.04, 8.17], [0.02, 15.14, 8.75], [1.27, 9.69, 9.3], [0.01, 11.8, 9.95], [1.28, 13.84, 10.6], [0.01, 8.47, 11.12], [1.28, 10.51, 11.63], [0.0, 14.27, 12.72], [1.27, 12.24, 13.24], [0.01, 10.06, 13.74], [1.27, 8.01, 14.41], [0.01, 13.48, 15.05], [1.27, 11.34, 15.57], [0.0, 9.25, 16.18], [1.27, 14.74, 16.82], [0.0, 12.62, 17.38], [1.27, 10.51, 17.96], [0.0, 8.43, 18.59], [1.27, 13.9, 19.17], [0.0, 11.78, 19.74], [1.27, 9.69, 20.37], [0.0, 7.6, 20.97], [1.26, 13.05, 21.49], [0.0, 10.93, 22.14], [3.79, 14.72, 2.21], [2.53, 9.26, 2.85], [3.79, 11.39, 3.37], [2.53, 13.48, 3.98], [3.8, 7.99, 4.6], [2.53, 10.12, 5.17], [3.8, 12.22, 5.75], [2.53, 14.31, 6.38], [3.81, 8.84, 6.95], [2.54, 10.95, 7.54], [3.8, 13.06, 8.15], [2.53, 15.14, 8.75], [3.8, 9.68, 9.3], [2.54, 11.8, 9.95], [3.8, 13.87, 10.58], [2.55, 8.47, 11.12], [3.81, 10.48, 11.64], [2.54, 14.27, 12.72], [3.78, 12.23, 13.27], [2.53, 10.06, 13.74], [3.8, 8.0, 14.42], [2.53, 13.48, 15.05], [3.8, 11.35, 15.59], [2.54, 9.25, 16.18], [3.79, 14.75, 16.82], [2.53, 12.62, 17.38], [3.8, 10.51, 17.97], [2.53, 8.43, 18.59], [3.79, 13.9, 19.18], [2.53, 11.78, 19.74], [3.8, 9.69, 20.37], [2.53, 7.6, 20.97], [3.79, 13.05, 21.5], [2.53, 10.93, 22.14], [1.29, 4.77, 11.49]]}, "run_times": ["search for forms and paths on the learned potential PET-MAD, 19 runs (107 to 161 atoms): 2 to 605 s each on 8 vCPUs (AMD EPYC, Intel Xeon).", "search for forms and paths on the learned potential PET-MAD, 2 runs (159 to 161 atoms): 1,623 to 1,961 s each on 16 vCPUs (AMD EPYC, Intel Xeon).", "force constants on the learned potential PET-MAD, from which DFT's optimiser starts, 11 runs (159 to 161 atoms): 58 to 159 s each on 8 vCPUs (AMD EPYC, Intel Xeon).", "r²SCAN relaxations of forms, paths and saddles in the DFT code, 13 runs (159 to 161 atoms): 12 to 84 s each on one H100.", "r²SCAN single point, with a search for lower electronic states, in the DFT code, 20 runs (107 to 161 atoms): 37 to 85 s each on one H100.", "PBEsol stresses of the perfect crystal, for its lattice, in the DFT code (1 atoms): 4 s on 16 vCPUs (AMD EPYC).", "PBEsol single point, with a search for lower electronic states, in the DFT code, 14 runs (107 to 161 atoms): 23 to 58 s each on one H100.", "RPBE stresses of the perfect crystal, for its lattice, in the DFT code (1 atoms): 5 s on 16 vCPUs (AMD EPYC).", "RPBE single point, with a search for lower electronic states, in the DFT code, 14 runs (107 to 161 atoms): 25 to 41 s each on one H100.", "r²SCAN single point, with a search for lower electronic states, in the DFT code, 2 runs (108 to 160 atoms): 474 to 873 s each on 16 vCPUs (AMD EPYC).", "PBEsol single point, with a search for lower electronic states, in the DFT code, 2 runs (108 to 160 atoms): 281 to 833 s each on 16 vCPUs (AMD EPYC, Intel Xeon 6975P-C).", "RPBE single point, with a search for lower electronic states, in the DFT code, 2 runs (108 to 160 atoms): 298 to 601 s each on 16 vCPUs (AMD EPYC).", "r²SCAN relaxations of forms, paths and saddles in the DFT code, 7 runs (107 to 109 atoms): 217 to 659 s each on 8 vCPUs (AMD EPYC 9755, Intel Xeon)."]}